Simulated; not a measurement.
{"title": "Na dissolved in NiAl", "series": ["Guests in NiAl, on the Al site", "Guests in NiAl, on the Ni site", "Na in intermetallic compounds, on a host atom's site"], "method": "Plane-wave PAW DFT in our DFT code, in a neutral periodic cell of the ideal crystal, of fixed size, at 0 K, with no zero-point energy or spin–orbit coupling. The learned potential PET-OMat-S 1.0 proposed starting structures, and gives none of the values. r²SCAN relaxed them with quicker settings: a 2×2×2 k-mesh, a smearing of 0.2 eV, coarser grids, larger cores for a host's late metals, and plane waves that fade out around 390 eV. r²SCAN's energies are single points at those structures, on a 6×6×6 mesh (interpolated from a coarser one) with that cutoff at 510 eV and a search for lower electronic and magnetic states, and are extrapolated from a smearing of 0.1 eV to none. PBEsol, RPBE and optB86b-vdW gave single points on the coarse mesh, with spin only where r²SCAN has moments and with those structures stretched to each one's own lattice, and take r²SCAN's correction for the mesh.", "definitions": "A solution energy is that of putting one guest atom in the crystal, and is positive where that costs energy. The guest comes from body-centred cubic Na. A removed host atom goes to a reservoir at either of two limits. Each is where the host meets that pure element (face-centred cubic Ni; face-centred cubic Al) or, if that comes first, where the other element's vacancies cost nothing. Each method has its own limits, which are named as in r²SCAN. These are outer bounds, which ignore antisites, the host's other compounds and any that the guest would form. A relaxation volume is by how much the defect would swell a free crystal, from the cell's pressure. The strain energy is roughly what that swelling would take off the solution energy, and hasn't been taken off. A route's highest saddle includes the making of any vacancy, and so is its activation energy in equilibrium, along its easiest direction. Routes and sites that aren't listed aren't compared, and may be lower.", "known_errors": "These solution energies haven't been checked against measurements. In compounds, activation energies were on average 51% off the measured ones, and 9 of 10 were too high. That misses our mark for the values. In tests, a final mesh 1.6 times as dense moved 9 solution energies by 0.03 eV on average (0.9% of their size, and 0.06 eV at most). Cells of twice the size moved 15 solution energies by 0.05 eV on average (1.4% of their size, and 0.19 eV at most). VASP in our DFT code's place moved 9 solution energies by 0.01 eV on average (0.3% of their size, and 0.03 eV at most).", "doubts": ["Some of these results are doubtful; see the notes after them."], "host": {"name": "NiAl", "structure": "CsCl type", "space_group": "Pm-3m (221)", "r²SCAN lattice constants, Å": [2.864, 2.864, 2.864], "r²SCAN bulk modulus, GPa": 176, "supercell": "108 sites, at least 12.15 Å from their images", "formation energy, eV per atom": {"r²SCAN": -0.67, "PBEsol": -0.67, "RPBE": -0.64, "optB86b-vdW": -0.66}, "r²SCAN mean Bader charges, e": {"Ni": -1.94, "Al": 1.94}, "r²SCAN chemical potentials, in eV from the pure elements'": {"Ni-rich": {"Ni": 0.0, "Al": -1.34}, "Al-rich (where Ni vacancies cost nothing)": {"Ni": -1.06, "Al": -0.29}}}, "sites": {"on the Ni site": {"solution energy, eV": {"against pure Ni": {"r²SCAN": 3.39, "PBEsol": 3.37, "RPBE": 3.29, "optB86b-vdW": 3.23}, "Ni-rich": {"r²SCAN": 3.39, "PBEsol": 3.37, "RPBE": 3.29, "optB86b-vdW": 3.23}, "Al-rich (where Ni vacancies cost nothing)": {"r²SCAN": 2.33, "PBEsol": 2.25, "RPBE": 2.25, "optB86b-vdW": 2.17}}, "agreement": "r²SCAN, PBEsol, RPBE and optB86b-vdW put its value against pure Ni from 3.23 to 3.39 eV, a spread of 5% of r²SCAN's value.", "in r²SCAN": {"guest's nearest atoms' distances, Å": {"Al": [2.6, 2.6, 2.6, 2.6, 2.6, 2.6, 2.6, 2.6], "Ni": [2.87, 2.87, 2.87, 2.88, 2.88, 2.88]}, "guest's Bader charge, e": 0.7, "guest's Bader volume, Å³": 6.3, "guest's moment, μB": 0.0, "relaxation volume, Å³": 9.9, "those distances in the perfect crystal, Å": {"Al": [2.48, 2.48, 2.48, 2.48, 2.48, 2.48, 2.48, 2.48], "Ni": [2.86, 2.86, 2.86, 2.86, 2.86, 2.86]}, "guest's distance from the site, Å": 0.0, "largest move of a host atom, Å": 0.12, "strain energy of the fixed cell, eV": 0.04, "atoms around the guest (x y z from it, Å)": "Al -1.50 -1.50 -1.50; Al -1.50 1.50 -1.50; Al 1.50 1.50 -1.50; Al 1.50 -1.50 -1.50; Al 1.50 1.50 1.50; Al -1.50 1.50 1.50; Al -1.50 -1.50 1.50; Al 1.50 -1.50 1.50; Ni -2.87 0.00 0.00; Ni 2.87 0.00 0.00; Ni 0.00 0.00 -2.87; Ni 0.00 2.88 0.00; Ni 0.00 -2.88 0.00; Ni 0.00 0.00 2.88"}}, "on the Al site": {"solution energy, eV": {"against pure Al": {"r²SCAN": 3.07, "PBEsol": 3.04, "RPBE": 2.9, "optB86b-vdW": 2.81}, "Ni-rich": {"r²SCAN": 1.72, "PBEsol": 1.7, "RPBE": 1.63, "optB86b-vdW": 1.5}, "Al-rich (where Ni vacancies cost nothing)": {"r²SCAN": 2.78, "PBEsol": 2.82, "RPBE": 2.67, "optB86b-vdW": 2.56}}, "agreement": "r²SCAN, PBEsol, RPBE and optB86b-vdW put its value against pure Al from 2.81 to 3.07 eV, a spread of 8% of r²SCAN's value.", "in r²SCAN": {"guest's nearest atoms' distances, Å": {"Ni": [2.59, 2.59, 2.59, 2.59, 2.59, 2.59, 2.59, 2.59], "Al": [2.86, 2.86, 2.86, 2.86, 2.86, 2.86]}, "guest's Bader charge, e": 0.73, "guest's Bader volume, Å³": 6.3, "guest's moment, μB": 0.0, "relaxation volume, Å³": 5.2, "those distances in the perfect crystal, Å": {"Ni": [2.48, 2.48, 2.48, 2.48, 2.48, 2.48, 2.48, 2.48], "Al": [2.86, 2.86, 2.86, 2.86, 2.86, 2.86]}, "guest's distance from the site, Å": 0.0, "largest move of a host atom, Å": 0.11, "strain energy of the fixed cell, eV": 0.01, "atoms around the guest (x y z from it, Å)": "Ni 1.50 1.49 1.49; Ni -1.49 -1.50 -1.49; Ni 1.50 -1.49 -1.49; Ni 1.50 -1.49 1.49; Ni -1.50 1.49 1.49; Ni 1.50 1.49 -1.49; Ni -1.49 -1.49 1.49; Ni -1.50 1.49 -1.49; Al 0.00 0.00 -2.86; Al 0.00 0.00 2.86; Al 0.00 -2.86 0.00; Al 0.00 2.86 0.00; Al -2.86 0.00 0.00; Al 2.86 0.00 0.00"}}}, "compared": {"Ni-rich": {"lowest of these sites": {"r²SCAN": "Al site", "PBEsol": "Al site", "RPBE": "Al site", "optB86b-vdW": "Al site"}, "each route's highest saddle over the guest on its lowest site, eV": {"by Ni vacancies": {"r²SCAN": 5.5, "PBEsol": 5.41, "RPBE": 5.07, "optB86b-vdW": 5.26}, "by Al vacancies": {"r²SCAN": 2.93, "PBEsol": 2.8, "RPBE": 2.44, "optB86b-vdW": 2.55}}, "lowest of these routes": {"r²SCAN": "by Al vacancies", "PBEsol": "by Al vacancies", "RPBE": "by Al vacancies", "optB86b-vdW": "by Al vacancies"}}, "Al-rich (where Ni vacancies cost nothing)": {"lowest of these sites": {"r²SCAN": "Ni site", "PBEsol": "Ni site", "RPBE": "Ni site", "optB86b-vdW": "Ni site"}, "each route's highest saddle over the guest on its lowest site, or in a pair with a vacancy where that lies lower, eV": {"by Ni vacancies": {"r²SCAN": 2.88, "PBEsol": 2.73, "RPBE": 2.46, "optB86b-vdW": 2.56}, "by Al vacancies": {"r²SCAN": 4.55, "PBEsol": 4.58, "RPBE": 3.99, "optB86b-vdW": 4.1}}, "such a pair's depth under the lowest site, with its vacancy paid for and with no clusters, eV": {"on Ni sites": {"r²SCAN": 0.1, "PBEsol": 0.1, "RPBE": 0.1, "optB86b-vdW": 0.1}}, "lowest of these routes": {"r²SCAN": "by Ni vacancies", "PBEsol": "by Ni vacancies", "RPBE": "by Ni vacancies", "optB86b-vdW": "by Ni vacancies"}}}, "notes_on_the_results": {"doubts": ["The route by Ni vacancies has doubts, which its own record lists.", "The route by Al vacancies has doubts, which its own record lists."]}, "run_times": ["r²SCAN relaxation of the perfect supercell, in our DFT code (108 atoms): 32 s on 16 vCPUs (AMD EPYC).", "r²SCAN single points at the full cutoff, on the fine mesh with a search for lower electronic states, and on the coarse mesh, in our DFT code, 3 runs (108 atoms): 1,017 to 2,491 s each on 16 vCPUs (AMD EPYC, Intel Xeon).", "single points in PBEsol, RPBE, optB86b-vdW, in our DFT code, 3 runs (108 atoms): 93 to 246 s each on 8 vCPUs (AMD EPYC, Intel Xeon).", "relaxations of a reference crystal or molecule in each functional, in our DFT code, 8 runs (1 to 4 atoms): 4 to 18 s each on 8 vCPUs (AMD EPYC).", "a search for single sites' forms with the learned potential PET-OMat-S 1.0, which only proposes structures, 2 runs (108 atoms): 32 to 34 s each on 4 vCPUs (AMD EPYC).", "r²SCAN relaxations of one site, in our DFT code, 2 runs (108 atoms): 40 to 80 s each on 8 vCPUs (Intel Xeon)."]}